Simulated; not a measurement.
{"formula": "ZnPo", "space_group": "F-43m", "property": "effective masses", "method": {"name": "r²SCAN+rVV10 without spin–orbit coupling or phonons, as the bare bands' conductivity masses, averaged over each edge's carriers at 300 K", "program": "The DFT code and BoltzTraP2 26.3.1", "known_error": "In our tests on two lead chalcogenides, of whose gaps spin–orbit coupling takes much, masses without it were about four times the measured ones or more."}, "notes": ["The distance to the next band is the least at one k-point, among the states within 0.1 eV of the edge.", "A density-of-states mass gives the effective density of states at 300 K, and can lie under the conductivity mass where a band isn't parabolic.", "Spin–orbit coupling splits a degenerate valence top, and in our tests on nine cubic crystals made the holes' density-of-states mass 1.8 times lighter.", "The remaining notes are on the crystal's structure and ground state.", "Nearly all the compounds of Po from which the hull is built are copies of like elements' compounds, so a missing competing phase is likelier than usual.", "Without spin–orbit coupling, the gap in r²SCAN+rVV10 of a compound of Pb, Bi or Po can be far wider than the real one, as it is in PbTe and Bi₂Te₃.", "With spin–orbit coupling a gap in r²SCAN+rVV10 is usually too narrow, so it needn't be nearer the real one than the gap without."], "caution": "Some of these results are doubtful; see the notes after them.", "values": {"electron_mass_mₑ": 0.018, "electron_density_of_states_mass_mₑ": 0.015, "effective_density_of_conduction_states_at_300_K_per_cm3": 4.7e+16, "conduction_bottom_at": "Γ", "distance_to_the_next_conduction_band_eV": 4.26, "hole_mass_mₑ": 0.44, "hole_density_of_states_mass_mₑ": 1.4, "effective_density_of_valence_states_at_300_K_per_cm3": 4.1e+19, "valence_top_at": "Γ", "distance_to_the_next_valence_band_eV": 0.0}, "structure": {"cell": {"a": 6.288}, "sites": [["Zn", "4a", 0, 0, 0], ["Po", "4c", 0.25, 0.25, 0.25]], "relaxed_in": "r²SCAN+rVV10", "starting_structure": "a measured one from the Crystallography Open Database"}, "ground_state": {"method": "r²SCAN+rVV10", "program": "dft", "energy_above_hull_meV_per_atom": 0, "magnetic_order": "none"}, "notes_on_the_results": {"notes": ["Spin–orbit coupling, which is left out, takes much of HSE06's gap, so the real masses may be far from these, and even several times lighter.", "Three bands meet at the valence top.", "With spin–orbit coupling HSE06 leaves little or no gap, so the real crystal may be a semimetal without these band edges."]}, "run_times": {"this_property": ["r²SCAN+rVV10 single point with band energies, 6 runs (2 atoms, 7×7×7 k-mesh): from 5 s (bands at 35 k-points) to 13 s (bands at 320 k-points) on 4 vCPUs (AMD EPYC), summing to 48 s.", "BoltzTraP2, band interpolation and Boltzmann transport (2 atoms, 4 bands, 395 irreducible k-points): 29 s on 4 vCPUs (AMD EPYC).", "Together these used 5.1 vCPU-minutes."]}}